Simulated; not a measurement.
{"material": "amorphous Ti₀.₈Nd₀.₂O₁.₉ on GaP", "family": "amorphous insulators on silicon, germanium and other cubic channels", "design": {"channel": "GaP", "host": "Ti", "guest": "Nd", "share": 0.2, "nitrogen": 0}, "what": "one cell of amorphous Ti₀.₈Nd₀.₂O₁.₉", "formula": "Nd8Ti32O76", "method": "Quenched from the melt with the learned potential PET-MAD, which also gave the vibrations, and relaxed with its cell in r²SCAN (our DFT code). The gap with vibrations is from one snapshot, so its difference from the gap at rest is noisy. A gap is at Γ. It passes over one filled level for every 20 anions, and up to as many empty ones that are spread over fewer than ten atoms. The number of empty levels that are passed over is 0 in r²SCAN, 0 in HSE06, and in dielectric-dependent PBE0 0 at rest and 4 in the snapshot. So those four gaps may not all end on the same level. With no empty level passed over in each, and the same filled ones, the gaps would be 3.53, 4.75, 5.27 and 4.66 eV. Our DFT code is version 0.2.0, and VASP is version 6.6.1, in our patched build r10. PET-MAD gives forces in two ways, as the gradient of its energy and by a quicker direct prediction, which needn't agree with it. This cell was quenched with the gradient, and the glasses in the method's own check against measurements with the direct forces. The optical permittivity is from r²SCAN in VASP.", "check_against_measurements": {"summary": "This method failed its check, against internal photoemission from one group on 12 channels and photoemission from seven groups on silicon. Between channels, a change in the insulator's conduction edge over the channel's valence edge was 0.68 eV off (root mean square), where 0.5 was allowed and predicting no change gives 0.70. A change of insulator was 0.69 eV off for electrons, against 0.64, and 0.87 for holes, against 0.92. Without silica, both were about twice as far off as predicting no change. Against internal photoemission, the conduction edges of insulators other than silica lay 0.5 eV too low on silicon, on average, and 0.5 eV too high on germanium. Barriers for holes were 0.7 eV too high on average, and Al₂O₃'s and HfO₂'s on silicon 0.9 to 2.3 eV too high. Nine of the alloy channels weren't compared, SiGe among them. The channel's gap, which the barrier for electrons subtracts, is unchecked, as are the density, the permittivity and the bonds.", "properties": {}}, "known_limit": "Where our DFT code holds a lanthanide's 4f shell in the core, it uses pslibrary's PAW files with an added f projector. That projector was set by agreement with VASP, so a repeat in VASP isn't wholly independent.", "caveats": ["The learned potential treated Nd as La. DFT has Nd with its 4f shell in the core, so the edges leave out any 4f levels.", "By our own rule, a cell is partly crystallised if its cations' strongest Bragg peak is over half a perfect crystal's. Glassy ones have 0.15 to 0.4 of it, and some lie between.", "The hybrid's gaps of these glasses can miss those of real films by about 2 eV either way. Silica's is 9.9 eV against a measured 8.9 (Afanas'ev and Stesmans, 2000)."], "quench_ps": 14.7, "partly_crystallised": false, "density_g_cm3": 4.209, "optical_permittivity_zz": 4.458, "gap_ev": {"r2scan": 3.528, "hse06": 4.753, "dielectric_dependent_pbe0": 5.27, "dielectric_dependent_pbe0_with_vibrations": 5.041}, "cations": {"Nd": {"anions_around": 7.75, "median_bond_angstrom": 2.464}, "Ti": {"anions_around": 5.406, "median_bond_angstrom": 1.917}}, "largest_force_left_ev_angstrom": 0.026, "structure_from_learned_potential": {"lattice_angstrom": [[11.632, 0.0, 0.0], [0.0, 11.632, 0.0], [0.0, 0.0, 11.632]], "sites_fractional": [["Nd", 0.128, 0.4551, 0.0845], ["O", 0.5942, 0.95, 0.761], ["O", 0.8716, 0.1753, 0.909], ["O", 0.294, 0.1894, 0.3826], ["O", 0.9653, 0.9553, 0.8684], ["O", 0.1185, 0.2948, 0.6361], ["Ti", 0.866, 0.3333, 0.9616], ["Nd", 0.753, 0.87, 0.1402], ["O", 0.2877, 0.1957, 0.585], ["Ti", 0.0759, 0.7851, 0.0918], ["O", 0.5641, 0.3889, 0.1675], ["O", 0.3514, 0.5257, 0.7893], ["Ti", 0.1687, 0.225, 0.4729], ["Ti", 0.7043, 0.9319, 0.6585], ["O", 0.1799, 0.7315, 0.2021], ["O", 0.6682, 0.2539, 0.7724], ["O", 0.2348, 0.7204, 0.7738], ["Ti", 0.4736, 0.8066, 0.9992], ["O", 0.082, 0.5252, 0.6777], ["O", 0.471, 0.6831, 0.8749], ["Ti", 0.9338, 0.6225, 0.2564], ["Nd", 0.6409, 0.5616, 0.2432], ["O", 0.5933, 0.4607, 0.4384], ["O", 0.8166, 0.7736, 0.9611], ["Nd", 0.3743, 0.3494, 0.2697], ["Ti", 0.9156, 0.8016, 0.8382], ["O", 0.1846, 0.9289, 0.2992], ["O", 0.9778, 0.4793, 0.2558], ["O", 0.9739, 0.0126, 0.6436], ["O", 0.3407, 0.2675, 0.8077], ["O", 0.5883, 0.7506, 0.0805], ["O", 0.9547, 0.3817, 0.836], ["O", 0.2715, 0.1029, 0.9732], ["O", 0.4452, 0.5736, 0.2717], ["Ti", 0.4206, 0.079, 0.0179], ["Ti", 0.4378, 0.9742, 0.7352], ["O", 0.0009, 0.6213, 0.0873], ["O", 0.2434, 0.7145, 0.4621], ["O", 0.0677, 0.7709, 0.9296], ["Ti", 0.7847, 0.4835, 0.4878], ["Ti", 0.096, 0.6274, 0.8033], ["O", 0.114, 0.3431, 0.392], ["Ti", 0.4146, 0.1442, 0.4965], ["O", 0.7592, 0.1728, 0.3519], ["O", 0.3711, 0.7924, 0.2742], ["O", 0.0512, 0.8832, 0.4551], ["Ti", 0.9622, 0.873, 0.5921], ["Nd", 0.1807, 0.9269, 0.862], ["O", 0.3411, 0.7577, 0.0618], ["O", 0.7141, 0.259, 0.0134], ["Nd", 0.9391, 0.2791, 0.2841], ["Ti", 0.3017, 0.8917, 0.1756], ["Ti", 0.0438, 0.0086, 0.3289], ["Ti", 0.7082, 0.1221, 0.9068], ["O", 0.0385, 0.667, 0.3727], ["Ti", 0.2306, 0.1912, 0.7356], ["O", 0.5152, 0.3976, 0.919], ["O", 0.8179, 0.6094, 0.3826], ["Ti", 0.3788, 0.6824, 0.7363], ["Ti", 0.725, 0.7287, 0.488], ["Ti", 0.33, 0.6315, 0.1936], ["O", 0.725, 0.3148, 0.5431], ["Ti", 0.1956, 0.1298, 0.1184], ["O", 0.1443, 0.5365, 0.908], ["O", 0.098, 0.1382, 0.8142], ["O", 0.6242, 0.8192, 0.576], ["O", 0.8004, 0.6546, 0.1577], ["O", 0.6626, 0.9454, 0.315], ["O", 0.4246, 0.9977, 0.4865], ["O", 0.9607, 0.3222, 0.0799], ["O", 0.8234, 0.838, 0.7106], ["O", 0.4054, 0.8355, 0.6737], ["O", 0.5327, 0.153, 0.9135], ["O", 0.498, 0.3736, 0.6554], ["O", 0.9307, 0.6327, 0.8475], ["O", 0.0596, 0.1091, 0.2019], ["Ti", 0.7525, 0.1955, 0.6544], ["O", 0.1681, 0.9209, 0.07], ["O", 0.5163, 0.2335, 0.4044], ["Ti", 0.666, 0.2894, 0.4007], ["Ti", 0.8633, 0.6203, 0.0003], ["O", 0.7331, 0.5966, 0.5804], ["O", 0.7677, 0.3952, 0.3327], ["O", 0.7078, 0.0088, 0.0019], ["O", 0.7763, 0.0623, 0.7606], ["O", 0.7125, 0.0632, 0.5537], ["O", 0.2322, 0.5195, 0.2521], ["O", 0.4567, 0.2076, 0.1079], ["O", 0.7971, 0.4816, 0.9896], ["O", 0.3129, 0.0596, 0.1849], ["O", 0.2864, 0.0399, 0.7317], ["O", 0.3442, 0.5298, 0.0565], ["O", 0.0319, 0.7853, 0.7027], ["O", 0.3419, 0.4318, 0.4667], ["Ti", 0.996, 0.3819, 0.6835], ["Ti", 0.4234, 0.5284, 0.9197], ["O", 0.9617, 0.8193, 0.1846], ["O", 0.4863, 0.1361, 0.6647], ["O", 0.4364, 0.6212, 0.5939], ["O", 0.4542, 0.942, 0.0966], ["Ti", 0.9487, 0.0931, 0.7899], ["O", 0.6191, 0.7151, 0.38], ["Ti", 0.7631, 0.0106, 0.3986], ["Ti", 0.5641, 0.303, 0.0396], ["Ti", 0.4983, 0.2612, 0.7628], ["Nd", 0.1507, 0.524, 0.4723], ["O", 0.9224, 0.4357, 0.5446], ["O", 0.8232, 0.8643, 0.49], ["O", 0.0505, 0.1269, 0.4316], ["O", 0.8998, 0.2317, 0.6769], ["Nd", 0.4471, 0.7975, 0.4623], ["O", 0.4117, 0.9349, 0.8884], ["O", 0.2189, 0.2803, 0.1417], ["Ti", 0.1478, 0.7824, 0.3672], ["Ti", 0.4705, 0.4746, 0.5397], ["O", 0.8894, 0.9948, 0.3037]]}, "structure_after_r2scan": {"lattice_angstrom": [[11.905, -0.052, -0.115], [-0.052, 11.482, -0.007], [-0.115, -0.007, 11.262]], "sites_fractional": [["Nd", 0.122, 0.457, 0.1011], ["O", 0.5985, 0.9747, 0.7674], ["O", 0.8702, 0.1709, 0.9117], ["O", 0.2842, 0.2019, 0.3729], ["O", 0.9703, 0.9542, 0.8661], ["O", 0.1214, 0.2953, 0.6346], ["Ti", 0.8678, 0.33, 0.9659], ["Nd", 0.7678, 0.8734, 0.1371], ["O", 0.2688, 0.168, 0.5771], ["Ti", 0.0825, 0.7864, 0.0906], ["O", 0.5897, 0.3619, 0.2039], ["O", 0.3463, 0.5244, 0.7881], ["Ti", 0.1563, 0.2191, 0.4646], ["Ti", 0.7037, 0.939, 0.6622], ["O", 0.1832, 0.7293, 0.2025], ["O", 0.6657, 0.2431, 0.7664], ["O", 0.2345, 0.7251, 0.7768], ["Ti", 0.4819, 0.8083, 0.0127], ["O", 0.0855, 0.5256, 0.6745], ["O", 0.4644, 0.6798, 0.8835], ["Ti", 0.9313, 0.6142, 0.2715], ["Nd", 0.6475, 0.5675, 0.2442], ["O", 0.5942, 0.4646, 0.4329], ["O", 0.8209, 0.7745, 0.9584], ["Nd", 0.3775, 0.3528, 0.2669], ["Ti", 0.9169, 0.799, 0.8311], ["O", 0.186, 0.9291, 0.2976], ["O", 0.9709, 0.4718, 0.2567], ["O", 0.9729, 0.0155, 0.6347], ["O", 0.3449, 0.2721, 0.8004], ["O", 0.5982, 0.751, 0.0905], ["O", 0.9551, 0.3796, 0.8402], ["O", 0.2764, 0.1081, 0.9682], ["O", 0.4542, 0.5592, 0.2523], ["Ti", 0.4177, 0.0776, 0.0289], ["Ti", 0.4401, 0.9778, 0.7444], ["O", 0.0009, 0.6295, 0.0987], ["O", 0.2452, 0.7204, 0.4786], ["O", 0.0692, 0.7676, 0.9263], ["Ti", 0.7762, 0.4759, 0.4953], ["Ti", 0.0976, 0.6275, 0.8067], ["O", 0.099, 0.3469, 0.3965], ["Ti", 0.4011, 0.1431, 0.4841], ["O", 0.7427, 0.1781, 0.336], ["O", 0.3678, 0.7818, 0.2862], ["O", 0.0424, 0.8807, 0.4416], ["Ti", 0.9563, 0.8748, 0.5813], ["Nd", 0.1723, 0.9271, 0.8533], ["O", 0.352, 0.7507, 0.07], ["O", 0.7164, 0.2555, 0.0138], ["Nd", 0.9292, 0.2748, 0.2902], ["Ti", 0.3046, 0.8886, 0.1811], ["Ti", 0.0334, 0.9959, 0.2985], ["Ti", 0.7064, 0.1174, 0.8997], ["O", 0.0495, 0.6575, 0.3751], ["Ti", 0.2318, 0.189, 0.7351], ["O", 0.5209, 0.4111, 0.9491], ["O", 0.8161, 0.6155, 0.3908], ["Ti", 0.375, 0.6817, 0.7401], ["Ti", 0.7203, 0.7274, 0.4934], ["Ti", 0.3327, 0.6289, 0.1988], ["O", 0.7188, 0.3129, 0.5304], ["Ti", 0.2001, 0.1358, 0.1125], ["O", 0.1372, 0.5329, 0.9155], ["O", 0.1012, 0.135, 0.8119], ["O", 0.6231, 0.8259, 0.5798], ["O", 0.8071, 0.6647, 0.1644], ["O", 0.6602, 0.9402, 0.3011], ["O", 0.4184, 0.9972, 0.4612], ["O", 0.9635, 0.3176, 0.0874], ["O", 0.8221, 0.8357, 0.7033], ["O", 0.4126, 0.8374, 0.6798], ["O", 0.5319, 0.1626, 0.9204], ["O", 0.5089, 0.3826, 0.666], ["O", 0.9326, 0.6308, 0.8466], ["O", 0.0617, 0.0992, 0.1763], ["Ti", 0.7532, 0.2003, 0.6423], ["O", 0.1876, 0.9108, 0.0592], ["O", 0.5068, 0.2395, 0.4041], ["Ti", 0.6495, 0.2987, 0.3643], ["Ti", 0.8669, 0.6215, 0.0037], ["O", 0.7245, 0.5956, 0.5873], ["O", 0.7733, 0.4051, 0.333], ["O", 0.7016, 0.0036, 0.9998], ["O", 0.7863, 0.0603, 0.7563], ["O", 0.7083, 0.0644, 0.5479], ["O", 0.2372, 0.5176, 0.2663], ["O", 0.4553, 0.2126, 0.1162], ["O", 0.8017, 0.4807, 0.9976], ["O", 0.3149, 0.0619, 0.1827], ["O", 0.2929, 0.0361, 0.7399], ["O", 0.3252, 0.5224, 0.0567], ["O", 0.029, 0.7881, 0.6968], ["O", 0.35, 0.4311, 0.4711], ["Ti", 0.9983, 0.3808, 0.6844], ["Ti", 0.4138, 0.5264, 0.9279], ["O", 0.9809, 0.8557, 0.1804], ["O", 0.4754, 0.1375, 0.6547], ["O", 0.4399, 0.6242, 0.5953], ["O", 0.455, 0.9392, 0.1152], ["Ti", 0.9496, 0.096, 0.7881], ["O", 0.6111, 0.7092, 0.3851], ["Ti", 0.755, 0.0131, 0.3876], ["Ti", 0.5716, 0.2968, 0.049], ["Ti", 0.4981, 0.256, 0.7601], ["Nd", 0.1698, 0.5205, 0.4797], ["O", 0.9121, 0.4355, 0.5552], ["O", 0.8175, 0.8667, 0.4782], ["O", 0.0428, 0.1236, 0.4073], ["O", 0.9006, 0.2324, 0.6719], ["Nd", 0.4504, 0.7981, 0.4706], ["O", 0.4238, 0.9383, 0.9018], ["O", 0.222, 0.2872, 0.1392], ["Ti", 0.1523, 0.7819, 0.373], ["Ti", 0.4788, 0.477, 0.5416], ["O", 0.8758, 0.009, 0.2872]]}, "run_times": ["r²SCAN and HSE06 on the channel's crystal in our DFT code (8 atoms): 15 s on 16 vCPUs (AMD EPYC).", "melt and quench of the insulator on the channel with PET-MAD, 10 runs (216 atoms): 492 to 1,669 s each on 16 vCPUs (AMD EPYC, Intel Xeon).", "r²SCAN relaxation of the stack in our DFT code, 10 runs (216 atoms): 190 to 323 s each on 16 vCPUs (AMD EPYC, Intel Xeon).", "melt, quench and vibrations of the glass with PET-MAD, on its energy's gradient, 6 runs (116 atoms): 3,270 to 3,485 s each on 4 vCPUs (AMD EPYC).", "r²SCAN relaxation of the glass in our DFT code, 6 runs (116 atoms): 175 to 533 s each on 16 vCPUs (AMD EPYC).", "levels of the glass in our DFT code, once with HSE06 and twice with dielectric-dependent PBE0, 6 runs (116 atoms): 353 to 684 s each on 16 vCPUs (AMD EPYC, Intel Xeon)."]}